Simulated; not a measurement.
{"formula": "Ti4AuC3", "space_group": "P6_3/mmc", "property": "Mössbauer parameters", "of": {"nucleus": "197Au"}, "method": {"name": "r²SCAN", "program": "dft", "known_error": "Those of linear gold(I) were 11 to 38% too small, and those of square-planar gold(III) up to 1.9 mm/s off, most of all where the measured one is near zero."}, "notes": ["Spin–orbit coupling is left out, which can move the gradients at and beside Au. In our tests it moved some heavy elements' by next to nothing, and Bi's in Bi₂Se₃ by over half.", "The line was fitted to shifts from −1.47 to +2.45 mm/s, so one outside that range may be further off."], "structure": {"cell": {"a": 3.077, "c": 23.481}, "sites": [["Ti", "4e", 0, 0, 0.1541], ["Ti", "4f", "1/3", "2/3", 0.0512], ["Au", "2c", "1/3", "2/3", 0.25], ["C", "2a", 0, 0, 0], ["C", "4f", "1/3", "2/3", 0.6086]], "relaxed_in": "r²SCAN", "starting_structure": "a calculated one from the Open Quantum Materials Database"}, "values": {"sites": {"Au": {"isomer_shift_mm_per_s": null, "quadrupole_splitting_mm_per_s": -3.78, "Vzz_1e21_V_per_m2": -35.7, "asymmetry": 0, "Vzz_axis": "along c"}}}, "ground_state": {"method": "r²SCAN", "program": "dft", "energy_above_hull_meV_per_atom": 4, "magnetic_order": "none"}, "notes_on_the_results": {"notes": ["The parameters are for atoms at rest. Velocities are for the γ ray of 77.3 keV. The splitting has the sign of eQVzz, for the ground level's tabulated quadrupole moment Q of +547 mb (Stone, IAEA, INDC(NDS)-0833, 2021).", "At Au the isomer shift comes out as +4.19 mm/s.", "By Löwdin's projections in the DFT code, Au's d orbitals hold 9.62 electrons, and dxy + dx²−y² − (dxz + dyz)/2 − dz² is +0.07, with z along the axis of Vzz. These counts move charge from anions to cations, so they compare only between sites with like neighbours, and to about 0.03 electron. A positive imbalance makes Vzz more positive, but uneven p orbitals, which aren't counted, often outweigh it.", "The isomer shift is against a source in Pt, from the density at the nucleus by a straight line that is fitted to the measured shifts of 12 sites. It misses those by nearly a fifth of their range, so the shift isn't given as a value."]}, "run_times": {"this_property": ["r²SCAN single point with electric field gradients (16 atoms, 1,323 k-points): 1.7 min on 4 vCPUs (Intel Xeon).", "r²SCAN single point with electric field gradients on a coarser k-mesh as a check (16 atoms, 768 k-points): 34 s on 4 vCPUs (Intel Xeon).", "r²SCAN single point (16 atoms, 768 k-points): 32 s on 4 vCPUs (AMD EPYC).", "Together these used 11 vCPU-minutes."]}}